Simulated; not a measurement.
{"formula": "Na3MnSc3Se8", "space_group": "R-3m", "property": "Bader charges", "method": {"name": "r²SCAN, with Bader's analysis of the density", "program": "our DFT code", "known_error": "In our tests on over 100 crystals, our DFT code's and VASP's mean charges of an element differed by 0.01 e in the median, and by about 0.3 e at most, in perchlorates, where our DFT code's match a calculation with all the electrons."}, "notes": ["Sites are numbered by element in the order of the structure's list, and are given only where an element's atoms differ by 0.05 e or more.", "A Bader charge is not an oxidation state: in a salt it's usually smaller, and in an alloy it also counts how the atoms share the space.", "Our own script averages the atoms' charges, and gives any maximum of the density on a bond between two like atoms of a non-metal or metalloid to those atoms.", "The remaining notes are on the crystal's structure and ground state.", "r²SCAN can choose the wrong magnetic order, or give one to a crystal that really has none."], "caution": "The crystal's structure or ground state is in some doubt; see the notes after the results.", "structure": {"cell": {"a": 7.698, "c": 20.907}, "sites": [["Na", "9d", 0.5, 0, 0.5], ["Mn", "3a", 0, 0, 0], ["Sc", "9e", 0.5, 0, 0], ["Se", "6c", 0, 0, 0.2601], ["Se", "18h", 0.1579, 0.8421, 0.0698]], "relaxed_in": "r²SCAN", "starting_structure": "a calculated one from the Alexandria database"}, "values": {"mean_charges_e": {"Na": 0.86, "Mn": 1.21, "Sc": 1.81, "Se": -1.15}, "charges_of_unlike_sites_e": {"Se1": -1.33, "Se2": -1.09}, "mean_basin_volumes_Å3": {"Na": 9.5, "Mn": 10.9, "Sc": 10.7, "Se": 35.4}}, "ground_state": {"method": "r²SCAN", "program": "our DFT code", "energy_above_hull_meV_per_atom": 38, "magnetic_order": "antiferromagnetic"}, "notes_on_the_results": {"notes": ["The remaining notes are on the crystal's structure and ground state.", "Calculated moments can open a gap as narrow as this crystal's in one that is really a metal, as r²SCAN's do in TaSe₂, though a real gap may also be wider."]}, "run_times": {"this_property": ["Our DFT code, r²SCAN single point with Bader charges (30 atoms, 160 k-points, spin-polarised): 2.9 min on 16 vCPUs (Intel Xeon)."]}}